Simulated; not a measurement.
{"formula": "Zn5Ga6", "space_group": "C2/m", "property": "electric field gradients and quadrupole couplings", "method": {"name": "r²SCAN", "program": "dft", "known_error": "In our tests on 74 crystals, 83 quadrupole couplings of various elements lay typically 10% from the measured ones, and within 25% four times in five, though small ones can be far off."}, "notes": ["The gradients are for atoms at rest. Vzz is the tensor's principal value of largest size. A coupling is the size of eQVzz/h, for the isotope's tabulated quadrupole moment Q (Stone, IAEA, INDC(NDS)-0833, 2021). A site's number counts its element's sites in the structure's order."], "caution": "Some of these results are doubtful; see the notes after them.", "values": {"sites": {"Zn1": {"Vzz_1e21_V_per_m2": 1.59, "asymmetry": 0.47, "isotope": "67Zn", "quadrupole_coupling_size_MHz": 4.7, "highest_NQR_line_MHz": 1.36}, "Zn2": {"Vzz_1e21_V_per_m2": -2.27, "asymmetry": 0.59, "isotope": "67Zn", "quadrupole_coupling_size_MHz": 6.69, "highest_NQR_line_MHz": 1.89}, "Zn3": {"Vzz_1e21_V_per_m2": -1.65, "asymmetry": 0.57, "isotope": "67Zn", "quadrupole_coupling_size_MHz": 4.87, "highest_NQR_line_MHz": 1.38}, "Ga1": {"Vzz_1e21_V_per_m2": 4.18, "asymmetry": 0.71, "Vzz_axis": "along b", "isotope": "69Ga", "quadrupole_coupling_size_MHz": 17.3, "highest_NQR_line_MHz": 9.35}, "Ga2": {"Vzz_1e21_V_per_m2": -3.35, "asymmetry": 0.64, "Vzz_axis": "at 32° to its shortest bond (to Zn)", "isotope": "69Ga", "quadrupole_coupling_size_MHz": 13.9, "highest_NQR_line_MHz": 7.38}}}, "structure": {"cell": {"a": 5.915, "b": 11.151, "c": 5.807, "beta": 91.84}, "sites": [["Zn", "2a", 0, 0, 0], ["Zn", "4g", 0, 0.2324, 0], ["Zn", "4h", 0, 0.2145, 0.5], ["Ga", "4i", 0.2806, 0, 0.6681], ["Ga", "8j", 0.1942, 0.385, 0.7497]], "relaxed_in": "r²SCAN", "starting_structure": "a calculated one from the Alexandria database"}, "ground_state": {"method": "r²SCAN", "program": "dft", "energy_above_hull_meV_per_atom": 87, "magnetic_order": "none"}, "notes_on_the_results": {"notes": ["At Ga2, a coarser mesh of k-points changes the gradient by 5%.", "By Löwdin's projections, Ga1's p orbital along the axis of Vzz holds 0.62 electrons, and the two across it 0.64 each on average; Ga2's p orbital along the axis of Vzz holds 0.95 electrons, and the two across it 0.90 each on average. These counts move charge from anions to cations, so they compare only between sites with like neighbours, and to about 0.03 electron. In our tests an imbalance of under 0.2 electron followed the gradient poorly.", "At Zn1, Zn2 and Zn3, a coarser mesh of k-points may change the gradient by up to a quarter, or by 0.04 × 10²¹ V/m² where it is small.", "The remaining notes are on the crystal's structure and ground state.", "The crystal's relaxation moved far from the starting structure."]}, "run_times": {"this_property": ["r²SCAN single point with electric field gradients, 2 runs (11 atoms): 15 s (432 k-points) and 27 s (972 k-points) on 16 vCPUs (AMD EPYC).", "r²SCAN single point (11 atoms, 432 k-points): 19 s on 16 vCPUs (AMD EPYC).", "Together these used 16 vCPU-minutes."]}}